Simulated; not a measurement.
{"series": "IrO2* → IrO* + O*, on the clean faces of conductors", "what_changes": "the face", "about": "These values are gathered from the members' own records, and the series may have further members that aren't given here. A pair of members is compared in the methods that have both. The methods disagree on it if two put it in opposite orders, each by more than any stated margin, and it's otherwise too close to tell if one is within that margin. Signs are counted likewise. A percentage is null where the mean size is within the margin. Agreement between methods doesn't show that they're right.", "quantities": [{"quantity": "the reaction's energy, in eV", "methods_and_checks": ["Plane-wave PAW DFT. rev-vdW-DF2 made the structures and vibrations, from starts that learned potentials proposed, and r²SCAN+rVV10, optB88-vdW and RPBE are single points on those structures. optB88-vdW is close kin to rev-vdW-DF2, so their agreement shows little, and RPBE has no dispersion, so it binds large fragments too weakly. A star marks what is adsorbed. Each fragment is alone in its cell on a clean face, where a film that grows is crowded and rough. Energies are electronic, with no zero-point energy unless they say so. Against 9 binding energies of H, O and small molecules on Ru, Rh and Ir, derived from measurements, the mean absolute error was 0.33 eV (29% of the mean size) in rev-vdW-DF2, 0.49 (43%) in r²SCAN+rVV10, 0.33 (29%) in optB88-vdW and 0.29 (25%) in RPBE. In rev-vdW-DF2, all of them were too strong. RPBE's error is mostly that of NH₃ and two alkanes, which it binds too weakly or not at all. In rev-vdW-DF2, 7 differences between them of over 0.2 eV (0.61 on average) were 25% off, and 100% had the right sign. So rev-vdW-DF2 missed our pass mark (0.2 eV and 25%, with differences under 50% off and 85% right in sign). Trends between faces are barely tested. No measured case had a halogen, a precursor or a large ligand, or was on Mo or a compound. In all 26 whole reactions that were checked against tabulated enthalpies (of metal halides, carbonyls and RuO₄), all four methods put the way from the gaseous precursor to the film too far uphill, by a mean 1.6 to 1.9 eV a molecule (47% to 57% of the mean size). Their spread doesn't show this error, and how it's shared among the steps is unknown."], "members": [{"member": "Ir(100)", "rev-vdW-DF2": -0.74, "r²SCAN+rVV10": -0.8, "optB88-vdW": -0.73, "RPBE": -0.9}, {"member": "Ir(111)", "rev-vdW-DF2": -0.39, "r²SCAN+rVV10": -0.46, "optB88-vdW": -0.37, "RPBE": -0.32}, {"member": "Ir(211)", "rev-vdW-DF2": -0.89, "r²SCAN+rVV10": -0.86, "optB88-vdW": -0.9, "RPBE": -1.19}], "agreement": {"margin": 0.05, "all methods but RPBE": {"on_each_member's_sign": {"agree": 3, "disagree": 0}, "on_each_pair's_order": {"agree": 3, "disagree": 0}}, "all methods": {"on_each_member's_sign": {"agree": 3, "disagree": 0}, "on_each_pair's_order": {"agree": 3, "disagree": 0}}, "r²SCAN+rVV10 against rev-vdW-DF2": {"on_each_member's_sign": {"agree": 3, "disagree": 0}, "on_each_pair's_order": {"agree": 3, "disagree": 0}, "mean_difference": -0.0333, "mean_absolute_difference_as_percent_of_the_mean_size": 7.9, "mean_absolute_difference_in_changes_between_members_as_percent_of_their_mean_size": 20.0}, "optB88-vdW against rev-vdW-DF2": {"on_each_member's_sign": {"agree": 3, "disagree": 0}, "on_each_pair's_order": {"agree": 3, "disagree": 0}, "mean_difference": 0.00667, "mean_absolute_difference_as_percent_of_the_mean_size": 2.0, "mean_absolute_difference_in_changes_between_members_as_percent_of_their_mean_size": 6.0}, "RPBE against rev-vdW-DF2": {"on_each_member's_sign": {"agree": 3, "disagree": 0}, "on_each_pair's_order": {"agree": 3, "disagree": 0}, "mean_difference": -0.13, "mean_absolute_difference_as_percent_of_the_mean_size": 26.2, "mean_absolute_difference_in_changes_between_members_as_percent_of_their_mean_size": 74.0}}}, {"quantity": "the barrier, as the rise from the reactants to the highest of them, the top and the products, in eV", "methods_and_checks": ["Plane-wave PAW DFT. rev-vdW-DF2 made the structures and vibrations, from starts that learned potentials proposed, and r²SCAN+rVV10, optB88-vdW and RPBE are single points on those structures. optB88-vdW is close kin to rev-vdW-DF2, so their agreement shows little, and RPBE has no dispersion, so it binds large fragments too weakly. A star marks what is adsorbed. Each fragment is alone in its cell on a clean face, where a film that grows is crowded and rough. Energies are electronic, with no zero-point energy unless they say so. Against 15 barriers of small molecules on Ru, Rh, Ir and NiAl, derived from measurements (three are those of functionals that match molecular beams, one of them RPBE), the mean absolute error was 0.41 eV (46% of the mean size) in rev-vdW-DF2, 0.50 (55%) in r²SCAN+rVV10, 0.35 (39%) in optB88-vdW and 0.16 (18%) in RPBE. On average rev-vdW-DF2 put the 7 from the gas 0.56 eV (77%) too low, the 5 splittings on the surface 0.29 eV (31%) too low and the 3 recombinations 0.28 eV (22%) too high. In rev-vdW-DF2, 29 differences between them of over 0.2 eV (0.87 on average) were 58% off, and 86% had the right sign. So rev-vdW-DF2 missed our pass mark (0.2 eV and 25%, with differences under 50% off and 85% right in sign). RPBE met it. Trends between faces are barely tested. No measured case had a halogen, a precursor or a large ligand, or was on Mo or a silicide. In all 26 whole reactions that were checked against tabulated enthalpies (of metal halides, carbonyls and RuO₄), all four methods put the way from the gaseous precursor to the film too far uphill, by a mean 1.6 to 1.9 eV a molecule (47% to 57% of the mean size). Their spread doesn't show this error, and how it's shared among the steps is unknown."], "members": [{"member": "Ir(100)", "rev-vdW-DF2": 0.38, "r²SCAN+rVV10": 0.39, "optB88-vdW": 0.4, "RPBE": 0.3}, {"member": "Ir(111)", "rev-vdW-DF2": 0.63, "r²SCAN+rVV10": 0.68, "optB88-vdW": 0.65, "RPBE": 0.71}, {"member": "Ir(211)", "rev-vdW-DF2": 0.36, "r²SCAN+rVV10": 0.49, "optB88-vdW": 0.35, "RPBE": 0.12}], "agreement": {"margin": 0.05, "all methods but RPBE": {"on_each_member's_sign": {"agree": 3, "disagree": 0}, "on_each_pair's_order": {"agree": 2, "disagree": 0, "too_close_to_tell": 1}}, "all methods": {"on_each_member's_sign": {"agree": 3, "disagree": 0}, "on_each_pair's_order": {"agree": 2, "disagree": 1}}, "r²SCAN+rVV10 against rev-vdW-DF2": {"on_each_member's_sign": {"agree": 3, "disagree": 0}, "on_each_pair's_order": {"agree": 2, "disagree": 0, "too_close_to_tell": 1}, "mean_difference": 0.0633, "mean_absolute_difference_as_percent_of_the_mean_size": 13.9, "mean_absolute_difference_in_changes_between_members_as_percent_of_their_mean_size": 44.4}, "optB88-vdW against rev-vdW-DF2": {"on_each_member's_sign": {"agree": 3, "disagree": 0}, "on_each_pair's_order": {"agree": 2, "disagree": 0, "too_close_to_tell": 1}, "mean_difference": 0.01, "mean_absolute_difference_as_percent_of_the_mean_size": 3.6, "mean_absolute_difference_in_changes_between_members_as_percent_of_their_mean_size": 11.1}, "RPBE against rev-vdW-DF2": {"on_each_member's_sign": {"agree": 3, "disagree": 0}, "on_each_pair's_order": {"agree": 2, "disagree": 0, "too_close_to_tell": 1}, "mean_difference": -0.08, "mean_absolute_difference_as_percent_of_the_mean_size": 29.2, "mean_absolute_difference_in_changes_between_members_as_percent_of_their_mean_size": 118.5}}}]}